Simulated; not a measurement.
{"formula": "BaB2O4", "space_group": "R-3c", "property": "band gap under pressure", "method": {"name": "r²SCAN, from cells of slightly less and more volume with the shape and atoms relaxed, at 0 K", "program": "dft", "known_error": "In our tests of r²SCAN on nine mostly stiff crystals without moments, the gap's dE/d ln V was on average 1.0 eV from the measured one and its dE/dP 7 meV per GPa, though a soft crystal's error per GPa can be many times that."}, "notes": ["The remaining notes are on the crystal's structure and ground state.", "The gap in r²SCAN is typically 20 to 30% too narrow, by our tests."], "structure": {"cell": {"a": 7.247, "c": 39.43}, "sites": [["Ba", "6a", 0, 0, 0.25], ["Ba", "12c", 0, 0, 0.1506], ["B", "36f", 0.0346, 0.2115, 0.4621], ["O", "36f", 0.0099, 0.2705, 0.7974], ["O", "36f", 0.0332, 0.205, 0.5388]], "relaxed_in": "r²SCAN", "starting_structure": "a measured one from the Crystallography Open Database"}, "values": {"gap_slope_with_pressure_meV_per_GPa": 89.1, "gap_slope_with_log_volume_eV": -3.36, "least_direct_gap_slope_with_log_volume_eV": -3.13, "hydrostatic_bulk_modulus_GPa": 37.7}, "measured": ["Measured on Ba3B6O12 (phase not stated): bulk modulus 60.6 GPa.", "Measured on Ba3(B3O6)2 (β, R3): bulk modulus 60.6 GPa."], "ground_state": {"method": "r²SCAN", "program": "dft", "energy_above_hull_meV_per_atom": 0, "band_gap_eV": 5.07, "magnetic_order": "none"}, "notes_on_the_results": {"notes": ["With 2% less and more volume (steps of 0.02 in ln V), and the shape and atoms relaxed, the pressure changes by +0.77 and −0.74 GPa, which is a bulk modulus of 37.7 GPa. Each 1% of volume changes a by 0.10% and c by 0.81%.", "The r²SCAN gap changes by +68 meV when squeezed and by −67 meV when stretched, so dE/d ln V is −3.36 eV and dE/dP is 89.1 meV per GPa.", "The least direct gap changes by +63 meV when squeezed and by −62 meV when stretched, so its dE/d ln V is −3.13 eV and its dE/dP is 82.8 meV per GPa."]}, "run_times": {"this_property": ["r²SCAN relaxation in a fixed cell, 7 runs (42 atoms, 75 k-points): from 39 s (3 steps) to 2.2 min (8 steps) on 16 vCPUs, summing to 8.5 min.", "r²SCAN single point with band energies, 3 runs (42 atoms, 25 k-points, bands at 10 k-points): 14 to 17 s each on 16 vCPUs, summing to 45 s.", "Together these used 2.5 vCPU-hours."]}}